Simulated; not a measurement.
{"formula": "Y13Sc3", "space_group": "Amm2", "property": "electric field gradients and quadrupole couplings", "method": {"name": "r²SCAN", "program": "dft", "known_error": "In our tests on 74 crystals, none a known magnet or with a U, 83 quadrupole couplings lay typically 10% from the measured ones, but small ones can be far off, and in four salts with nearly degenerate d orbitals Fe's Mössbauer splittings were mostly 1.6 to 3 times too large."}, "notes": ["The gradients are for atoms at rest. Vzz is the tensor's principal value of largest size. A coupling is the size of eQVzz/h, for the isotope's tabulated quadrupole moment Q (Stone, IAEA, INDC(NDS)-0833, 2021). A site's number counts its element's sites in the structure's order.", "The gradients are those of the magnetic state, whose order, uneven filling of the orbitals or slight distortion can give a site a gradient or an asymmetry that the structure's symmetry forbids. Where it makes a site's atoms differ, the largest is given. An NQR line leaves out the hyperfine field of that order, which would split it.", "The remaining notes are on the crystal's structure and ground state.", "r²SCAN can give a metal moments that are too large, or that the real one lacks, and can choose the wrong order."], "caution": "Some of these results are doubtful; see the notes after them.", "values": {"sites": {"Y1": {"Vzz_1e21_V_per_m2": 1.62, "asymmetry": 0.36}, "Y2": {"Vzz_1e21_V_per_m2": 1.69, "asymmetry": 0.16}, "Y3": {"Vzz_1e21_V_per_m2": 0.82, "asymmetry": 0.4}, "Y4": {"Vzz_1e21_V_per_m2": 0.25, "asymmetry": 0.61}, "Y5": {"Vzz_1e21_V_per_m2": 1.08, "asymmetry": 0.1}, "Y6": {"Vzz_1e21_V_per_m2": 0.73, "asymmetry": 0.78}, "Y7": {"Vzz_1e21_V_per_m2": 0.68, "asymmetry": 0.58}, "Sc1": {"Vzz_1e21_V_per_m2": 0.43, "asymmetry": 0.28, "Vzz_axis": "along b", "isotope": "45Sc", "quadrupole_coupling_size_MHz": 2.26, "highest_NQR_line_MHz": 0.481}, "Sc2": {"Vzz_1e21_V_per_m2": 0.41, "asymmetry": 0.93, "Vzz_axis": "along b", "isotope": "45Sc", "quadrupole_coupling_size_MHz": 2.16, "highest_NQR_line_MHz": 0.42}}}, "structure": {"cell": {"a": 7.168, "b": 11.552, "c": 12.378}, "sites": [["Y", "2a", 0, 0, 0], ["Y", "2a", 0, 0, 0.4947], ["Y", "2b", 0.5, 0, 0.0012], ["Y", "4c", 0.2505, 0, 0.7439], ["Y", "4d", 0, 0.2417, 0.168], ["Y", "4e", 0.5, 0.2465, 0.1642], ["Y", "8f", 0.2529, 0.2461, 0.4146], ["Sc", "2b", 0.5, 0, 0.493], ["Sc", "4c", 0.2558, 0, 0.2524]], "relaxed_in": "r²SCAN", "starting_structure": "a calculated one from the Alexandria database"}, "ground_state": {"method": "r²SCAN", "program": "dft", "energy_above_hull_meV_per_atom": 27, "magnetic_order": "ferromagnetic"}, "notes_on_the_results": {"notes": ["At Y1, Y2, Y3, Y4, Y5, Y6 and Y7, a coarser mesh of k-points may change the gradient by up to a quarter, or by 0.04 × 10²¹ V/m² where it is small.", "Where the asymmetry is near 1, Vzz's sign and axis say little."]}, "run_times": {"this_property": ["r²SCAN single point with electric field gradients, 2 runs (16 atoms, spin-polarised): 90 s (180 k-points) and 2.8 min (360 k-points) on 16 vCPUs (AMD EPYC)."]}}